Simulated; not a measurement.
{"formula": "Sr2InSn2", "space_group": "P4/mnc", "property": "electric field gradients and quadrupole couplings", "method": {"name": "r²SCAN", "program": "dft", "known_error": "In our tests on 74 crystals, 83 quadrupole couplings of various elements lay typically 10% from the measured ones, and within 25% four times in five, though small ones can be far off."}, "notes": ["Spin–orbit coupling is left out, which can move the gradients at and beside In and Sn. In our tests it moved some heavy elements' by next to nothing, and Bi's in Bi₂Se₃ by over half."], "caution": "Some of these results are doubtful; see the notes after them.", "values": {"sites": null}, "structure": {"cell": {"a": 7.98, "c": 10.137}, "sites": [["Sr", "8h", 0.1677, 0.3264, 0], ["In", "4e", 0, 0, 0.2122], ["Sn", "8g", 0.1307, 0.6307, 0.25]], "relaxed_in": "r²SCAN", "starting_structure": "a calculated one from the Alexandria database"}, "ground_state": {"method": "r²SCAN", "program": "dft", "energy_above_hull_meV_per_atom": 69, "magnetic_order": "none"}, "notes_on_the_results": {"notes": ["The gradients are for atoms at rest. Vzz is the tensor's principal value of largest size, in 10²¹ V/m², and η its asymmetry. C_Q is the size of eQVzz/h, for ¹¹⁵In, which has spin 9/2 and Q = +772 mb (Stone, IAEA, INDC(NDS)-0833, 2021). None is given as a value, since a gradient at In didn't settle.", "The gradient at In didn't settle, since its Vzz of about −0.53 changes by 0.16 on a coarser mesh of k-points.", "Vzz at other sites: Sr +3.33, Sn −25.3.", "At another element's site that isn't called unsure, a coarser mesh of k-points may change the gradient by up to a quarter, or by 0.04 × 10²¹ V/m² where it is small.", "The remaining notes are on the crystal's structure and ground state.", "Another structure of this formula, one from Alexandria in space group C2/m, lies 26 meV per atom below the crystal."]}, "run_times": {"this_property": ["r²SCAN single point with electric field gradients, 2 runs (20 atoms): 12 s (150 k-points) and 29 s (288 k-points) on 16 vCPUs (Intel Xeon)."]}}